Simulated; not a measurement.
{"formula": "AgO", "space_group": "P4_2/mmc", "property": "plasma frequency and Fermi velocity", "method": {"name": "r²SCAN", "program": "The DFT code and BoltzTraP2 26.3.1", "known_error": "In our tests on 28 metals, its plasma frequencies missed the measured ones by 13% in the median and were mostly too high, most of all in the magnets Fe and FeSn, at 1.7 and 2.6 times the measured."}, "notes": ["BoltzTraP2 interpolated the bands from 315 irreducible k-points. The sums over the Fermi surface are at 300 K, without spin–orbit coupling. The plasma frequency is Drude's, unscreened. All electrons are taken to have one mean free path λ, which isn't calculated. Correlations that make electrons heavier are left out."], "caution": "The crystal's structure or ground state is in some doubt; see the notes after the results.", "structure": {"cell": {"a": 3.237, "c": 5.543}, "sites": [["Ag", "2c", 0, 0.5, 0], ["O", "2e", 0, 0, 0.25]], "relaxed_in": "r²SCAN", "starting_structure": "a calculated one from the Materials Project"}, "values": {"plasma_frequency_eV": 3.34, "rms_fermi_velocity_1e5_m_per_s": 3.79, "resistivity_times_mean_free_path_1e-16_ohm_m2": 17.7, "lowest_plasma_frequency_eV": 2.95, "highest_plasma_frequency_eV": 4.02, "resistivity_times_mean_free_path_along_best_axis_1e-16_ohm_m2": 12.7, "resistivity_times_mean_free_path_along_worst_axis_1e-16_ohm_m2": 22.0}, "ground_state": {"method": "r²SCAN", "program": "dft", "energy_above_hull_meV_per_atom": 0, "magnetic_order": "none"}, "notes_on_the_results": {"notes": ["The plasma frequency is 2.95 eV in the ab plane and 4.02 along c, with a root mean square of 3.34.", "The resistivity times λ is 22.0 × 10⁻¹⁶ Ω m² in the ab plane and 12.7 along c, with a harmonic mean of 17.7.", "The remaining notes are on the crystal's structure and ground state.", "The crystal's relaxation began in space group C2/c with 4 atoms in the primitive cell, and ended within 0.03 Å of the higher symmetry of space group P4_2/mmc.", "By the formula's charges, there are holes on its Ag or its anions, which r²SCAN may spread too far. So the real crystal may have moments or a gap, as most other salts with such holes do in our calculations."]}, "run_times": {"this_property": ["r²SCAN single point with band energies, 3 runs (4 atoms, 720 k-points): from 7 s (bands at 126 k-points) to 9 s (bands at 320 k-points) on 4 vCPUs (AMD EPYC), summing to 25 s.", "BoltzTraP2, band interpolation and Boltzmann transport, 2 runs (4 atoms, 2 bands): 4 s (315 irreducible k-points) and 5 s (126 irreducible k-points) on 4 vCPUs (Intel Xeon).", "Together these used 2.3 vCPU-minutes."]}}